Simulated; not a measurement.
{"formula": "BaAgScTe3", "space_group": "P2_1/m", "property": "effective masses", "method": {"name": "r²SCAN+rVV10 without spin–orbit coupling or phonons, as the bare bands' conductivity masses, averaged over each edge's carriers at 300 K", "program": "The DFT code and BoltzTraP2 26.3.1", "known_error": "In our tests against HSE06 with spin–orbit coupling, r²SCAN's mean masses were 8% off for the electrons of 12 semiconductors and 13% off for the holes of nine, which were mostly too light."}, "notes": ["A carrier's mass is the harmonic mean over directions.", "The distance to the next band is the least at one k-point, among the states within 0.1 eV of the edge.", "Spin–orbit coupling on its heavy atoms can change the masses markedly.", "Coordinates of k are in the reciprocal axes of the conventional cell.", "The remaining notes are on the crystal's structure and ground state.", "r²SCAN+rVV10 puts Cu's and Ag's filled d levels too high, so such a compound's gap is typically 0.6 to 1.1 eV too narrow, and can close.", "With spin–orbit coupling a gap in r²SCAN+rVV10 is usually too narrow, so it needn't be nearer the real one than the gap without."], "values": {"electron_mass_mₑ": 0.54, "electron_masses_by_direction_mₑ": {"along b": 0.34, "at 4° from a": 0.41, "at 4° from the normal to the ab plane": 5.1}, "electron_density_of_states_mass_mₑ": 0.77, "effective_density_of_conduction_states_at_300_K_per_cm3": 1.7e+19, "conduction_bottom_at": "zone-boundary point k = (0, 0, 0.5)", "distance_to_the_next_conduction_band_eV": 0.25, "hole_mass_mₑ": 0.43, "hole_masses_by_direction_mₑ": {"along b": 0.21, "at 16° from [101]": 0.72, "at 9° from [10−1]": 1.4}, "hole_density_of_states_mass_mₑ": 0.53, "effective_density_of_valence_states_at_300_K_per_cm3": 9.8e+18, "valence_top_at": "Γ", "distance_to_the_next_valence_band_eV": 0.11}, "structure": {"cell": {"a": 8.789, "b": 4.396, "c": 10.037, "beta": 106.37}, "sites": [["Ag", "2e", 0.0779, 0.25, 0.0875], ["Ba", "2e", 0.2126, 0.25, 0.7603], ["Sc", "2e", 0.6805, 0.25, 0.6571], ["Te", "2e", 0.104, 0.25, 0.3727], ["Te", "2e", 0.549, 0.25, 0.3536], ["Te", "2e", 0.735, 0.25, 0.9583]], "relaxed_in": "r²SCAN+rVV10", "starting_structure": "a calculated one from the Alexandria database"}, "ground_state": {"method": "r²SCAN+rVV10", "program": "dft", "energy_above_hull_meV_per_atom": 0, "magnetic_order": "none"}, "run_times": {"this_property": ["r²SCAN+rVV10 single point with band energies, 6 runs (12 atoms, 60 k-points): from 11 s (bands at 46 k-points) to 26 s (bands at 320 k-points) on 16 vCPUs (AMD EPYC), summing to 2.1 min.", "BoltzTraP2, band interpolation and Boltzmann transport (12 atoms, 4 bands, 672 irreducible k-points): 21 s on 4 vCPUs (AMD EPYC).", "Together these used 34 vCPU-minutes."]}}